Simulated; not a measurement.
{"formula": "C14H12Ag2N8S2", "space_group": "Aea2", "property": "point defect", "of": {"defect": "C vacancy", "site_is_one_of": [["C", "8b", 0.0303, 0.2167, 0.3424], ["C", "8b", 0.0992, 0.4238, 0.6109], ["C", "8b", 0.1241, 0.3623, 0.553], ["C", "8b", 0.1347, 0.496, 0.1491], ["C", "8b", 0.1598, 0.059, 0.7381], ["C", "8b", 0.1953, 0.3853, 0.078], ["C", "8b", 0.2208, 0.4485, 0.1238]]}, "method": {"name": "HSE06 supercell at one k-point, with the atoms held where r²SCAN+rVV10 left them after a search in PBEsol, and corrected for its size", "program": "VASP 6.6.1, with our DFT code for the band gap and the permittivities, and pydefect 0.10.1 for the correction"}, "notes": ["Each charge's spin was chosen at a k-point that splits degenerate levels, and in PBEsol unless another came close there, so a higher one may be the true one.", "The remaining notes are on the crystal's structure and ground state.", "r²SCAN+rVV10 puts Cu's and Ag's filled d levels too high, so such a compound's gap is typically 0.6 to 1.1 eV too narrow, and can close."], "caution": "Some of these results are doubtful; see the notes after them.", "values": {"host_band_gap_eV": 2.56, "stable_charges": [1, 0], "transition_levels": [{"charges": "+1/0", "above_valence_band_eV": 0.36, "below_conduction_band_eV": 2.19}]}, "structure": {"cell": {"a": 12.312, "b": 21.128, "c": 6.595}, "sites": [["Ag", "8b", 0.2194, 0.2375, -0.0183], ["C", "8b", 0.0303, 0.2167, 0.3424], ["C", "8b", 0.0992, 0.4238, 0.6109], ["C", "8b", 0.1241, 0.3623, 0.553], ["C", "8b", 0.1347, 0.496, 0.1491], ["C", "8b", 0.1598, 0.059, 0.7381], ["C", "8b", 0.1953, 0.3853, 0.078], ["C", "8b", 0.2208, 0.4485, 0.1238], ["N", "8b", 0.0396, 0.4782, 0.0889], ["N", "8b", 0.0504, 0.2548, 0.8632], ["N", "8b", 0.1759, 0.4669, 0.6461], ["N", "8b", 0.2277, 0.3428, 0.5415], ["H", "8b", 0.0153, 0.4383, 0.631], ["H", "8b", 0.0614, 0.3282, 0.5173], ["H", "8b", 0.1096, 0.0952, 0.6666], ["H", "8b", 0.1115, 0.3696, 0.0712], ["H", "8b", 0.1421, 0.059, 0.9008], ["H", "8b", 0.2457, 0.0695, 0.7204], ["S", "8b", 0.1403, 0.1741, 0.3028]], "relaxed_in": "r²SCAN+rVV10", "starting_structure": "a measured one from the Crystallography Open Database"}, "ground_state": {"method": "r²SCAN+rVV10", "program": "our DFT code", "energy_above_hull_meV_per_atom": 279, "magnetic_order": "none"}, "notes_on_the_results": {"notes": ["Charges from +2 to −2 were calculated, in a supercell of 152 atoms whose images lie 11.1 Å apart. There, at one mean-value k-point, away from Γ, VASP relaxed twelve defect structures with PBEsol, and then, with r²SCAN+rVV10, the best at each charge that the defect held. A relaxation stops, often at its first step in the second functional, once it is predicted to gain under 4 meV more in the first or 8 meV in the second, and that gain is counted. One that runs out of steps may have up to 50 meV left. The size correction (after Kumagai and Oba) uses a static permittivity taken as 4.1 to 5.2 by axis. In our DFT code's perturbation theory with r²SCAN a polar vibration is too near zero in frequency to fix the permittivity, and that vibration is taken as real and very soft. Of the seven sites that C has, only three were calculated.", "VASP then ran HSE06 on two of the defect's structures and on the perfect cell, with the atoms held. Those are the states that were stable in r²SCAN or might become so, and the hybrid hasn't tested any other charge. The valence-band top is the perfect cell's highest level, moved by r²SCAN's step from its k-point to the true top, and the gap of 2.6 eV is HSE06's by our DFT code.", "As the Fermi level rises through the gap, the defect's charge goes from +1 to 0. (+1/0) lies 0.36 eV above the valence-band top and 2.19 eV below the conduction-band bottom. No negative state was found to be stable in the gap.", "Counting from the valence-band top, the study from r²SCAN+rVV10's energies, in the same gap, has (+1/0) at 0.58 eV.", "At a charge of 0, with two unpaired electrons and 63% of the atoms' spin on one N, its nearest N (at first 1.17 Å away) moves about 0.4 Å inwards, and one N and one S have formed a bond of 1.57 Å. At a charge of +1, with one unpaired electron and 61% of the atoms' spin on one N, its nearest N (at first 1.17 Å away) moves about 0.45 Å inwards, and one N and one S have formed a bond of 1.52 Å.", "At a charge of +1, HSE06 leaves a force of 1.2 eV/Å, net of any in the perfect cell, on an atom, so that state might gain up to some tenths of an eV by relaxing.", "It didn't settle on every site, so a lower one may have been missed.", "HSE06 often makes so wide a gap too narrow, by a few tenths of an eV or, in the widest, by over 2 eV, so levels may lie further from one edge or both than is given, and one just inside the true gap may be missed.", "The remaining notes are on the crystal's structure and ground state.", "Its volume ends 8% smaller and its cell's c ends 6% shorter than in the measured structure from which it began."], "on_the_method": {"known_error": "This sort of defect wasn't checked systematically, but donors' levels deeper than 0.1 eV were 0.3 eV from measured ones on average, and anion vacancies' 0.5 eV."}}, "run_times": {"this_property": ["Our DFT code, r²SCAN single point, 2 runs (76 atoms): 12 s (12 k-points) and 24 s (48 k-points) on 16 vCPUs (AMD EPYC).", "Our DFT code, r²SCAN single point with band energies, 3 runs (76 atoms): from 19 s (12 k-points, bands at 9 k-points) to 30 s (12 k-points, bands at 35 k-points) on 16 vCPUs, summing to 78 s.", "Our DFT code, HSE06 single point (76 atoms, 12 k-points): 3.8 min on 32 vCPUs (Intel Xeon).", "Our DFT code, r²SCAN DFPT Γ-point phonons, permittivity and Born charges with their ground state (76 atoms, 24 k-points, further k-points of its own for the field's response): 14 min on 16 vCPUs (Intel Xeon).", "pydefect, finite-size charge corrections, 11 runs: 2 to 4 s each on 4 vCPUs, summing to 39 s.", "Its runs, timed or not, include those on the perfect crystal, and the semilocal search for the defect's structures."]}}